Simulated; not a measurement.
{"step": "ZrCpCl3* + AlCl2* → ZrCpCl2* + AlCl3*", "abbreviations": {"Cp": "cyclopentadienyl, C5H5"}, "face": "D0₂₃-ZrAl₃(110)", "about": "Part of a network of reactions for the thermal atomic layer deposition of ZrAl3 on itself. The slab was cut from the crystal at rev-vdW-DF2's lattice (a = 4.007, c = 17.296 Å), and is 8.6 Å thick, with its lowest 57% of atoms held and Al outermost. In rev-vdW-DF2 it had the lowest surface energy of 26 endings of 5 low-index faces that aren't polar, each in its smallest cell, at chemical potentials midway between those of the film's equilibria with its two neighbouring solids. In rev-vdW-DF2's tests of this slab with Cl, CO and an adatom, a finer k-mesh than the energies' moved an energy of adsorption by up to 0.03 eV (1.9%), a wider cell (where the site was the same) by 0.01 eV (0.7%), and more held layers by 0.05 eV (3.6%), where the percentages are of those energies' mean size. The film is taken to be this form of the crystal, though it may grow in another, or be amorphous.", "method": "Plane-wave PAW DFT in our DFT code. rev-vdW-DF2 made the structures and vibrations, from starts that learned potentials proposed, and r²SCAN+rVV10, optB88-vdW and RPBE are single points on those structures. optB88-vdW is close kin to rev-vdW-DF2, so their agreement shows little, and RPBE has no dispersion, so it binds large fragments too weakly. A star marks what is adsorbed. Each fragment is alone in its cell on a clean face, where a film that grows is crowded and rough. Energies are electronic, with no zero-point energy unless they say so. The slab is Al110Zr30, with its lowest 80 atoms held, in a cell of 2.45 nm² by 27.5 Å, with a dipole correction. Its k-mesh is 2×2 shifted for structures and 2×2 shifted for energies, which are extrapolated from a Gaussian smearing of 0.2 eV. Each energy had a search for lower electronic states. rev-vdW-DF2's also tested for a magnet, and the other methods have spin only where it found one. Wavenumbers are with the slab held still, so by the reduced mass the stretch of a bond to one of its atoms is too low, by up to about half where that atom is much the lighter. Reactants and products are each at their lowest found, and apart, from runs that aren't among those timed here. For a metal complex that any cycle doses, a whole silane, H2, O2, O3 and N2O, that is only among the forms in which it lands from the gas. Atoms count as bonded within 1.22 times the sum of their covalent radii plus 0.1 Å, and hollows of different stacking aren't told apart.", "search": "The learned potential PET-MAD began 18 scans and 40 guesses with the bonds half made, and refined the lowest, which it also tried at 24 other places. Another learned potential climbed from 32 copies of the lowest tops. DFT tried 4 of the lowest paths, and a lower one may exist. Moves between sites and conformers are taken to be faster than the step. One calculator jumped between all these structures, which is the likely cause of any warning on its trajectory's energy.", "known_errors": ["Against 15 barriers of small molecules on Ru, Rh, Ir and NiAl, derived from measurements (three are those of functionals that match molecular beams, one of them RPBE), the mean absolute error was 0.41 eV (46% of the mean size) in rev-vdW-DF2, 0.50 (55%) in r²SCAN+rVV10, 0.35 (39%) in optB88-vdW and 0.16 (18%) in RPBE. On average rev-vdW-DF2 put the 7 from the gas 0.56 eV (77%) too low, the 5 splittings on the surface 0.29 eV (31%) too low and the 3 recombinations 0.28 eV (22%) too high. In rev-vdW-DF2, 29 differences between them of over 0.2 eV (0.87 on average) were 58% off, and 86% had the right sign. So rev-vdW-DF2 missed our pass mark (0.2 eV and 25%, with differences under 50% off and 85% right in sign). RPBE met it. Trends between faces are barely tested. No measured case had a halogen, a precursor or a large ligand, or was on Mo or a silicide.", "In all 26 whole reactions that were checked against tabulated enthalpies (of metal halides, carbonyls and RuO₄), all four methods put the way from the gaseous precursor to the film too far uphill, by a mean 1.6 to 1.9 eV a molecule (47% to 57% of the mean size). Their spread doesn't show this error, and how it's shared among the steps is unknown.", "A random 162 steps were searched again on PET-MAD alone, about three times as hard and from another seed. In rev-vdW-DF2 its top was over 0.1 eV lower (about 14% of a typical barrier) in 24, and that much higher in 11. Only 10 of the lower ones were converged saddles that lead to the products, and those were at most 0.5 eV lower.", "As a test of the program alone, VASP made r²SCAN+rVV10 single points on the same structures for 1099 steps of smaller fragments without spin. Its barriers differed from our DFT code's by a mean 0.004 eV (0.6% of their mean size), and by at most 0.03."], "outcome": "In DFT a rough band between a minimum of the reactants and one of the products showed no saddle above both, so the top is the highest minimum on it.", "top_above_the_reactants_eV": {"rev-vdW-DF2": 0.09, "r²SCAN+rVV10": 0.08, "optB88-vdW": 0.07, "RPBE": 0.25, "range": "0.18 eV, 147% of their mean size (0.02 eV without RPBE)"}, "reaction_energy_eV": {"rev-vdW-DF2": -0.49, "r²SCAN+rVV10": -0.54, "optB88-vdW": -0.48, "RPBE": -0.57, "range": "0.09 eV, 17% of their mean size (0.06 eV without RPBE)", "signs": "agree"}, "rates": {"about": "By transition-state theory, at kT/h over the highest in free energy of the top and the two sides, with no tunnelling, diffusion or count of equivalent paths. Where two fragments meet, a constant is per site, and is to be multiplied by both coverages. The adsorbate's atoms vibrate harmonically on a rigid slab, with imaginary modes and those under 50 cm⁻¹ raised to that, which understates the entropy of what is loosely bound.", "°C": [200, 300, 400], "forward": {"rev-vdW-DF2_zero_point_change_to_the_top_eV": 0.0, "rev-vdW-DF2_prefactor_over_the_top_at_300_°C_per_s": "6.5e+12", "log10_rate_constant_per_s": {"rev-vdW-DF2": [11.8, 12.0, 12.2], "r²SCAN+rVV10": [11.9, 12.1, 12.3], "optB88-vdW": [12.0, 12.2, 12.3], "RPBE": [10.1, 10.6, 11.0], "range": [1.9, 1.6, 1.3], "range_without_RPBE": [0.2, 0.2, 0.1]}}, "backward": {"rev-vdW-DF2_zero_point_change_to_the_top_eV": 0.0, "rev-vdW-DF2_prefactor_over_the_top_at_300_°C_per_s": "1.1e+13", "log10_rate_constant_per_s": {"rev-vdW-DF2": [6.7, 7.9, 8.7], "r²SCAN+rVV10": [6.3, 7.5, 8.4], "optB88-vdW": [7.1, 8.2, 9.0], "RPBE": [4.2, 5.8, 6.9], "range": [2.9, 2.4, 2.1], "range_without_RPBE": [0.8, 0.7, 0.6]}}}, "in_rev-vdW-DF2": {"apart": {"ZrCpCl3*": "Zr to 4 Al and 1 Zr; Cl to 1 Al (×3)", "AlCl2*": "Al to 4 Al and 1 Zr; Cl to 1 Al", "AlCl3*": "Al to 4 Al and 1 Zr; Cl to 1 Al (×2)", "ZrCpCl2*": "Zr to 5 Al; Cl to 1 Al (×2)"}, "along_the_path": {"before": {"eV_against_the_top_on_the_structures_mesh": 0.0, "parting_Zr1–Cl14_Å": 2.74, "forming_Cl14–Al15_Å": 3.25, "bonded": "Zr to 4 Al and 1 Zr; Cl to 1 Al (×4); Al to 3 Al and 1 Zr"}, "top": {"eV_against_the_top_on_the_structures_mesh": 0.0, "parting_Zr1–Cl14_Å": 2.74, "forming_Cl14–Al15_Å": 3.25, "bonded": "Zr to 4 Al and 1 Zr; Cl to 1 Al (×4); Al to 3 Al and 1 Zr"}, "after": {"eV_against_the_top_on_the_structures_mesh": -0.15, "parting_Zr1–Cl14_Å": 3.89, "forming_Cl14–Al15_Å": 2.29, "bonded": "Zr to 4 Al and 1 Zr; Cl to 1 Al (×4); Al to 4 Al and 1 Zr"}}, "at_the_top": {"bonds_to_the_slab_Å": {"Zr1–Al(s)": [3.09, 3.27, 3.36, 3.39], "Zr1–Zr(s)": [3.38], "Cl12–Al(s)": [2.38], "Cl13–Al(s)": [2.32], "Cl14–Al(s)": [2.3], "Al15–Zr(s)": [2.75], "Al15–Al(s)": [2.82, 2.94, 3.07], "Cl16–Al(s)": [2.43]}, "own_bonds_Å": {"Zr1–C2": 2.6, "Zr1–C4": 2.58, "C2–C4": 1.42, "Zr1–C6": 2.5, "C4–C6": 1.43, "Zr1–C8": 2.52, "C6–C8": 1.42, "Zr1–C10": 2.56, "C2–C10": 1.42, "C8–C10": 1.42, "Zr1–Cl12": 2.61, "Zr1–Cl13": 2.64, "Zr1–Cl14": 2.74, "Al15–Cl16": 2.32, "Al15–Cl17": 2.15}, "bader_charge_e": -1.77, "bader_charges_e": {"Zr1": 1.68, "C2": -0.11, "C4": -0.19, "C6": -0.17, "C8": -0.13, "C10": -0.13, "Cl12": -0.77, "Cl13": -0.79, "Cl14": -0.81, "Al15": 1.02, "Cl16": -0.87, "Cl17": -0.81}, "work_function_eV": {"clean": 4.21, "with_it": 4.23}, "d_band_centre_of_the_bonded_atoms_when_clean_eV": 1.24, "largest_move_of_a_slab_atom_Å": 0.19, "wavenumbers_cm-1": "34 40 48 53 54 66 72 83 100 114 120 140 152 157 169 174 179 201 210 228 241 254 260 287 296 320 466 586 588 795 801 811 828 830 888 904 1003 1011 1054 1058 1122 1249 1356 1364 1422 1430 3106 3126 3131 3153 3159", "structure_Å": "Zr1 0.00 0.00 1.89; C2 -0.70 -2.01 3.39; H3 -1.68 -2.45 3.28; C4 0.46 -2.41 2.68; H5 0.54 -3.28 2.04; C6 1.54 -1.56 3.08; H7 2.56 -1.62 2.73; C8 1.03 -0.68 4.08; H9 1.60 0.09 4.60; C10 -0.35 -0.94 4.25; H11 -1.03 -0.40 4.91; Cl12 -0.73 2.44 2.44; Cl13 -2.63 -0.16 2.05; Cl14 2.32 1.38 2.30; Al15 2.05 4.45 1.27; Cl16 4.18 4.68 2.17; Cl17 0.94 5.47 2.81; Zr(s) -0.09 0.49 -1.46; Al(s) -0.34 2.89 0.14; Al(s) 2.19 1.53 0.01; Al(s) -0.06 -2.19 -0.29; Al(s) -2.54 -0.67 -0.22; Zr(s) 2.00 4.01 -1.45; Al(s) 1.95 6.74 -0.37; Al(s) 4.50 5.16 -0.19"}}, "notes": ["Whatever has over nine atoms other than H is in a wider cell than the rest. Each energy is taken against its own cell's clean slab.", "Another path has a saddle in rev-vdW-DF2, at +0.12 eV from this top."], "run_times": ["a search for a fragment's poses with the learned potential PET-MAD (154 atoms): 2,607 s on 16 vCPUs (Intel Xeon).", "a search for a step's saddles with the learned potential PET-MAD (157 atoms): 2,738 s on 16 vCPUs (Intel Xeon).", "rev-vdW-DF2 search for a saddle and its ends in our DFT code, with the learned potential PET-MAD choosing the steps, 2 runs (157 atoms): 1,492 to 12,236 s each on 16 vCPUs (Intel Xeon).", "rev-vdW-DF2 relaxation of a slab in our DFT code (140 atoms): 65 s on 16 vCPUs (AMD EPYC).", "rev-vdW-DF2 single point on a slab in our DFT code, with a search for lower electronic states, 3 runs (140 to 157 atoms): 54 to 445 s each on 16 vCPUs (AMD EPYC, Intel Xeon).", "r²SCAN+rVV10 single point on a slab in our DFT code, with a search for lower electronic states, 2 runs (140 to 157 atoms): 318 to 452 s each on 16 vCPUs (Intel Xeon).", "optB88-vdW single point on a slab in our DFT code, with a search for lower electronic states, 2 runs (140 to 157 atoms): 74 to 87 s each on 16 vCPUs (AMD EPYC, Intel Xeon).", "RPBE single point on a slab in our DFT code, with a search for lower electronic states, 2 runs (140 to 157 atoms): 33 to 49 s each on 16 vCPUs (AMD EPYC).", "searches for saddles and their ends with a learned potential, and not DFT (157 atoms): 18 s on one shared H100.", "rev-vdW-DF2 force constants of an adsorbate by finite differences in our DFT code, 3 runs (157 atoms): 1,274 to 2,385 s each on 16 vCPUs (AMD EPYC, Intel Xeon)."]}